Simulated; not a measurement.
{"formula": "Au2TiAl", "space_group": "Fm-3m", "property": "shifts of the vibrations at Γ with pressure", "method": {"name": "harmonic modes at Γ, from force constants by perturbation theory in r²SCAN, in cells with 2% less and more volume, with the shape and atoms relaxed", "program": "The DFT code, with our own scripts for the modes and their slopes", "known_error": "In our only test on a metal, Sb, the slope was nearly twice the measured one, while in 14 insulators without moments, half of 62 measured slopes, all under 10 cm⁻¹ per GPa, were met within 0.4."}, "notes": ["A Grüneisen parameter is −d ln ν/d ln V, and a slope is that times the frequency over the bulk modulus, both at zero pressure and 0 K.", "In our tests, two codes' Grüneisen parameters differed by up to 0.15 for lines above 170 cm⁻¹, and mostly by up to 0.4 for those from 90 to 150, and none under 90 was compared. For a line near 90 cm⁻¹ that pressure softens fast, they were −5.9 and −4.4.", "In our tests on 20 non-magnetic metals in r²SCAN, 1.5 times the k-points along each axis changed the highest line's Grüneisen parameter by 3% or less in 18, and by 10 and 14% in the other two.", "The k-points can move a metal's low modes far: in our tests a denser mesh raised one by half in one metal, and made a large imaginary one real in another.", "The values leave out spin–orbit coupling."], "caution": "Some of these results are doubtful; see the notes after them.", "values": {"highest_mode_slope_cm-1_per_GPa": 3.8, "highest_mode_gruneisen_parameter": 2.64, "least_gruneisen_parameter_of_modes_from_50_cm-1": 2.64, "modes": [{"frequency_cm-1": 80, "symmetry": "T2g", "allowed_in": "Raman", "gruneisen_parameter": 2.8, "slope_cm-1_per_GPa": 1.5, "kinetic_energy_and_motion": "Au 100%"}, {"frequency_cm-1": 160, "symmetry": "T1u", "allowed_in": "infrared", "gruneisen_parameter": 3.3, "slope_cm-1_per_GPa": 3.4, "kinetic_energy_and_motion": "Ti 65%, Al 19%, Au 16%"}, {"frequency_cm-1": 221, "symmetry": "T1u", "allowed_in": "infrared", "gruneisen_parameter": 2.64, "slope_cm-1_per_GPa": 3.8, "kinetic_energy_and_motion": "Al 75%, Ti 24%"}], "bulk_modulus_GPa": 155}, "structure": {"cell": {"a": 6.412}, "sites": [["Au", "8c", 0.25, 0.25, 0.25], ["Ti", "4a", 0, 0, 0], ["Al", "4b", 0.5, 0.5, 0.5]], "relaxed_in": "r²SCAN", "starting_structure": "a calculated one from the Materials Project"}, "ground_state": {"method": "r²SCAN", "program": "dft", "energy_above_hull_meV_per_atom": 41, "magnetic_order": "none"}, "notes_on_the_results": {"notes": ["If it's really a metal, free electrons largely hide the infrared lines.", "Its harmonic spectrum, by frozen waves, has a mode of 16i cm⁻¹ at X, so the crystal may distort at 0 K, and all of this is for the undistorted structure."]}, "run_times": {"this_property": ["r²SCAN relaxation in a fixed cell, 3 runs (4 atoms, 15×15×15 k-mesh, 1 step): 8 to 9 s each on 4 vCPUs, summing to 26 s.", "r²SCAN DFPT Γ-point phonons with their ground state, 3 runs (4 atoms, 15×15×15 k-mesh): 1.7 to 2.2 min each on 16 vCPUs, summing to 5.7 min.", "Together these used 92 vCPU-minutes."]}}